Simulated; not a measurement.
{"formula": "Nd2Te3", "space_group": "Pnma", "property": "relaxed structure and ground state", "method": {"name": "LDA", "program": "our DFT code", "in_general": "The crystal is relaxed with density functional theory in our DFT code, a plane-wave PAW code, using LDA, the local density approximation, with spin. DFT starts from a learned potential's guess (PET-MAD or PET-OMat) where that lies near the starting structure, and from the starting structure too where the guess goes far. A few collinear magnetic orders are tried wherever a moment survives, and the relaxation keeps the starting symmetry unless such an order lowers it. All this is at 0 K, for perfectly ordered crystals, without zero-point energy, spin–orbit coupling, a Hubbard U or long-range dispersion forces.", "caveats": ["Holding 4f in the core can leave false steps in formation energy against La and Lu, which keep it in the valence. We haven't measured them in LDA. A frozen 4f shell overstates the lanthanides' contraction. In our r²SCAN tests against measured cells, insulators' volumes were typically 2% too large with Pr or Nd and 1 to 2% too small with Dy to Tm, against 0.5% too large with Y, La or Lu.", "Its PAW files were made for PBE, and in tests two programs' LDA formation energies typically differed by 0.01 eV per atom, and by 0.02 in oxides.", "Our PAW files hold the 4f electrons of Nd in the core, as those of a trivalent ion, so its 4f moments and levels are left out unless a method treats that shell by name."]}, "notes": ["Nd is calculated as trivalent, with its 4f electrons held in the core, so their moment and levels are left out. Its PAW file is pslibrary's, regenerated by Quantum ESPRESSO 7.5's atomic code with an added f projector that was set by agreement with VASP.", "Holding 4f in the core can leave false steps in formation energy against La and Lu, which keep it in the valence. We haven't measured them in LDA. A frozen 4f shell overstates the lanthanides' contraction. In our r²SCAN tests against measured cells, insulators' volumes were typically 2% too large with Pr or Nd and 1 to 2% too small with Dy to Tm, against 0.5% too large with Y, La or Lu."], "structure": {"cell": {"a": 12.098, "b": 4.329, "c": 11.646}, "sites": [["Nd", "4c", 0.0178, 0.25, 0.1868], ["Nd", "4c", 0.1972, 0.25, 0.4958], ["Te", "4c", 0.1206, 0.25, 0.9406], ["Te", "4c", 0.2746, 0.25, 0.2002], ["Te", "4c", 0.4586, 0.25, 0.8782]], "relaxed_in": "LDA", "starting_structure": "a measured one from the Crystallography Open Database", "before_relaxation": {"space_group": "Pnma", "cell": {"a": 12.186, "b": 4.387, "c": 11.869}, "sites": [["Nd", "4c", 0.0153, 0.25, 0.1876], ["Nd", "4c", 0.196, 0.25, 0.4993], ["Te", "4c", 0.1196, 0.25, 0.9431], ["Te", "4c", 0.274, 0.25, 0.2], ["Te", "4c", 0.4562, 0.25, 0.8764]]}}, "values": {"volume_Å3_per_atom": 30.5, "density_g_per_cm3": 7.31, "formation_energy_eV_per_atom": -1.483, "band_gap_eV": 0.0, "magnetic_order_without_4f_moments": "none"}, "measured": ["Measured at 153 K: a = 12.186 Å, b = 4.387 Å and c = 11.869 Å (Ijjaali and Ibers, Acta Crystallographica C, 2002; COD 2012921). The relaxed volume is 3.9% smaller. In the measured cell, the relaxed fractional coordinates put every atom within 0.05 Å of its measured place."], "notes_on_the_results": {"notes": ["Relaxed Nd₂Te₃: space group Pnma, 20 atoms in the primitive cell, 30.50 Å³ per atom, 7.31 g/cm³", "Neighbours: Nd1 has 7 Te (3 at 3.11, 3 at 3.12 and 1 at 3.22 Å). Nd2 has 8 Te at 3.16 to 3.57 Å. Te1 has 5 Nd (2 at 3.11, 1 at 3.12 and 2 at 3.16 Å). Te2 has 5 Nd at 3.11 to 3.57 Å. Te3 has 5 Nd (2 at 3.12, 2 at 3.18 and 1 at 3.24 Å).", "Formation energy: −1.483 eV per atom, from double hcp Nd (space group P6_3/mmc) and trigonal Te (space group P3_121).", "Magnetism: no moments survive from a start with parallel spins. Nd's 4f moment is left out, since its 4f electrons are held in the core.", "Band gap (LDA): none, as the valence and conduction bands overlap, by at least 0.09 eV. The density of states at the Fermi level, averaged over about 0.1 eV, is 0.06 per eV per atom."]}, "run_times": {"this_calculation": ["The learned potential PET-OMat, first guess at the structure, which DFT may not use (20 atoms): 19 s on 4 vCPUs (Intel Xeon).", "Our DFT code, LDA single point, 5 runs (20 atoms): from 9 s (20 k-points, light settings) to 33 s (20 k-points, spin-polarised) on 4 vCPUs (AMD EPYC), summing to 1.9 min.", "Our DFT code, LDA single point (20 atoms, 144 k-points): 20 s on 16 vCPUs (Intel Xeon).", "Our DFT code, LDA relaxation (20 atoms, 32 k-points, 5 steps): 27 s on 16 vCPUs (AMD EPYC).", "Our DFT code, LDA single point with band energies, 3 runs (20 atoms, 84 k-points): from 22 s (bands at 29 k-points) to 59 s (bands at 94 k-points) on 16 vCPUs, summing to 1.9 min.", "Together these used 53 vCPU-minutes."]}}